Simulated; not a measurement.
{"formula": "PbErCuS3", "space_group": "Cmcm", "property": "refractive index and optical absorption", "method": {"name": "r²SCAN by independent particles, moved to HSE06's gap, without excitons, local fields, phonons or spin–orbit coupling", "program": "Our DFT code (and our DFT code for the ground state's spin–orbit coupling)", "known_error": "We have no test with 4f electrons held in the core, and in our tests on 54 other crystals with direct gaps over 1.2 eV, it missed the refractive index measured below the gap by 3% on average."}, "notes": ["If p, d or f levels of Pb form a band edge, spin–orbit coupling mixes them, which can brighten a weak or forbidden transition, though not one that parity forbids, and can shrink the spread between polarisations. The 4f electrons of Er are held in the core, so every transition from or to them is missing, and the real crystal can absorb light below these onsets.", "The onsets share the error of HSE06's gap. In our tests on 56 compounds of Tl, Pb or Bi, HSE06 without spin–orbit coupling missed the measured gap by 0.5 eV on average, and was usually too wide.", "Coordinates of k are in the reciprocal axes of the conventional cell.", "The remaining notes are on the crystal's structure and ground state.", "Er is calculated as trivalent, with its 4f electrons held in the core, so their moment and levels are left out. Its PAW file is pslibrary's, regenerated with an added f projector that was set by agreement with VASP.", "r²SCAN puts Cu's and Ag's filled d levels too high, so such a compound's gap is typically 0.6 to 1.1 eV too narrow, and can close.", "With spin–orbit coupling a gap in r²SCAN is usually too narrow, so it needn't be nearer the real one than the gap without."], "values": {"refractive_index_at_long_wavelengths": 2.84, "electronic_permittivity": 8.05, "refractive_index_at_589_nm": 3.1, "refractive_index_at_589_nm_by_polarisation": {"along a": 3.19, "along b": 3.07, "along c": 3.04}, "birefringence_at_long_wavelengths": 0.122, "birefringence_at_589_nm": 0.15, "abbe_number": null, "onset_of_direct_absorption_at_1_per_μm_eV": 2.68, "onset_above_band_gap_eV": 0.27, "onset_of_direct_absorption_at_10_per_μm_eV": 3.23, "direct_absorption_at_589_nm_per_μm": 0, "efficiency_of_an_ideal_solar_cell_0.5_μm_thick_by_direct_absorption_percent": 8.1}, "structure": {"cell": {"a": 3.891, "b": 12.992, "c": 10.126}, "sites": [["Pb", "4c", 0, 0.2474, 0.25], ["Er", "4a", 0, 0, 0], ["Cu", "4c", 0, 0.5301, 0.25], ["S", "4c", 0, 0.9249, 0.25], ["S", "8f", 0, 0.364, 0.5669]], "relaxed_in": "r²SCAN", "starting_structure": "a calculated one from the Materials Project"}, "ground_state": {"method": "r²SCAN", "program": "Our DFT code, and our DFT code for spin–orbit coupling", "energy_above_hull_meV_per_atom": 0, "magnetic_order_without_4f_moments": "none"}, "notes_on_the_results": {"notes": ["Every transition is moved up by 0.66 eV, which makes the least direct gap 2.60 eV, as in HSE06. The band gap in HSE06 is 2.41 eV, and without phonons nothing is absorbed between the two.", "The transition across r²SCAN's least direct gap, at the zone-boundary point k = (0, 1, 0), is weak: its Kane energy 2|p|²/m is 0.66 eV, as a mean over polarisations (2.0 along a, 0.00 along b and 0.00 along c). The first transition at that point whose mean Kane energy is 1 eV or more lies 1.42 eV higher.", "Some polarisation reaches 1 per μm at 2.60 eV, and at 2.85 eV all of them do, a spread of 0.25 eV. By axis, it is first reached at 2.60 eV along a, 2.85 eV along b and 2.77 eV along c.", "Up to 10 eV, the mean ε₂, smoothed by 0.1 eV, has peaks of 15 at 4.1 eV, 11 at 5.6 eV and 4.5 at 9.5 eV.", "The mean index rises by 0.2767 from 656 to 486 nm, for an Abbe number of 7.6, which doesn't count, since the crystal absorbs at or near those wavelengths.", "The mean indices, the absorption, its onsets and the efficiency are from n and k averaged over the three principal polarisations, whose permittivities are the eigenvalues of the complex tensor. The electronic permittivity is the mean of those eigenvalues in the static limit, and so needn't be the mean index squared.", "Sunlight (AM1.5G) offers 7.4 mA/cm² above the band gap of 2.41 eV, of which a film 500 nm thick on a mirror, with no reflection at its front, absorbs 4.2 by direct transitions. With only the radiative loss of a perfect absorber with that gap, a film's efficiency would be 8.1%.", "Spin–orbit coupling, which is left out, narrows the least direct gap by an estimated 0.21 eV, and may move the onsets by as much. A solar cell's efficiency could be far from this one. That estimate is from r²SCAN's gaps with and without the coupling, in our DFT code.", "The remaining notes are on the crystal's structure and ground state.", "The crystal's relaxation began in space group Cmc2_1 with 12 atoms in the primitive cell, and ended within 0.03 Å of the higher symmetry of space group Cmcm.", "The earlier builds can't add it with PAW files that hold 4f electrons in the core. The two runs' gaps are 1.40 eV with the coupling and 1.76 eV without it, and the gap that is given adds that change to the ground state's own."]}, "run_times": {"this_property": ["Our DFT code, HSE06 single point with band energies (12 atoms, 48 k-points, bands at 2 k-points): 61 s on 16 vCPUs (AMD EPYC).", "Our DFT code, r²SCAN single point with independent-particle optics (12 atoms, 80 k-points, 40-point k-mesh for the optics, 121 bands, k·p interpolation between the k-points): 1.9 min on 4 vCPUs (Intel Xeon).", "Our DFT code, r²SCAN single point with independent-particle optics (12 atoms, 80 k-points, 1 k-point for the optics, 31 empty bands): 50 s on 4 vCPUs (Intel Xeon).", "Together these used 27 vCPU-minutes."]}}